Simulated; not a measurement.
{"formula": "Ca2TaMoO6", "space_group": "P2_1/m", "property": "refractive index and optical absorption", "method": {"name": "r²SCAN+U by independent particles, moved to HSE06's gap, without excitons, local fields, phonons or spin–orbit coupling", "program": "dft", "known_error": "We have no test on magnets, and in our tests on 54 other crystals with direct gaps over 1.2 eV, it missed the refractive index measured below the gap by 3% on average."}, "notes": ["In a magnet one shift for all transitions is crude, and those within an ion's own shell, which colour many such crystals, are missing.", "Spin–orbit coupling, which is left out, may change the gap and this spectrum.", "The onsets share the error of HSE06's gap. In our one test on a magnet of a 4d or 5d metal HSE06's gap was about 2 eV wider than the measured one, and in 44 magnetic insulators of 3d metals it missed by 0.7 eV on average.", "The remaining notes are on the crystal's structure and ground state.", "The gap in r²SCAN+U may be too narrow, but a U on Mo or W can also open a gap in a crystal that is really a metal.", "r²SCAN+U can choose the wrong magnetic order, or give one to a crystal that really has none."], "caution": "Some of these results are doubtful; see the notes after them.", "values": {"refractive_index_at_long_wavelengths": 2.24, "electronic_permittivity": 5.0, "refractive_index_at_589_nm": 2.41, "refractive_index_at_589_nm_by_polarisation": {"along b": 2.3, "at 18° from a": 2.44, "at 18° from c": 2.47}, "birefringence_at_long_wavelengths": 0.092, "birefringence_at_589_nm": 0.171, "abbe_number": null, "onset_of_direct_absorption_at_1_per_μm_eV": 2.53, "onset_above_band_gap_eV": 0.18, "onset_of_direct_absorption_at_10_per_μm_eV": 2.68, "direct_absorption_at_589_nm_per_μm": 0, "efficiency_of_an_ideal_solar_cell_0.5_μm_thick_by_direct_absorption_percent": 11.0}, "structure": {"cell": {"a": 5.491, "b": 7.855, "c": 5.685, "beta": 90.17}, "sites": [["Ca", "2e", 0.0096, 0.25, 0.5454], ["Ca", "2e", 0.489, 0.25, 0.062], ["Ta", "2a", 0, 0, 0], ["Mo", "2d", 0.5, 0, 0.5], ["O", "2e", 0.6088, 0.25, 0.4551], ["O", "2e", 0.9064, 0.25, 0.9672], ["O", "4f", 0.1874, 0.0508, 0.287], ["O", "4f", 0.2911, 0.0492, 0.8103]], "relaxed_in": "r²SCAN+U (U = 2.7 eV on Mo)", "starting_structure": "a calculated one from the Materials Project"}, "ground_state": {"method": "r²SCAN+U", "program": "dft", "energy_above_hull_meV_per_atom": 0, "magnetic_order": "antiferromagnetic"}, "notes_on_the_results": {"notes": ["Every transition is moved up by 0.04 eV, which makes the least direct gap 2.48 eV, as in HSE06. The band gap in HSE06 is 2.35 eV, and without phonons nothing is absorbed between the two.", "The transition across r²SCAN+U's least direct gap is forbidden or nearly so: its Kane energy 2|p|²/m is under 0.01 eV. The first transition at that point whose mean Kane energy is 1 eV or more lies 2.61 eV higher.", "Some polarisation reaches 1 per μm at 2.52 eV, and at 2.64 eV all of them do, a spread of 0.12 eV. The first polarisation lies at 21° from c and the last along b, 90° apart.", "Up to 9 eV, the mean ε₂, smoothed by 0.1 eV, has peaks of 3.2 at 2.8 eV and 6.1 at 5.9 eV.", "The mean index rises by 0.4162 from 656 to 486 nm, for an Abbe number of 3.4, which doesn't count, since the crystal absorbs at or near those wavelengths.", "Sunlight (AM1.5G) offers 8.2 mA/cm² above the band gap of 2.35 eV, of which a film 500 nm thick on a mirror, with no reflection at its front, absorbs 5.9 by direct transitions. With only the radiative loss of a perfect absorber with that gap, a film's efficiency would be 11.0%.", "HSE06 can hold up moments and open a false gap in a compound of a 4d or 5d metal that is really a metal, as many ruthenates and molybdates are."]}, "run_times": {"this_property": ["HSE06 single point with band energies (40 atoms, 16 k-points, bands at 5 k-points, spin-polarised): 62 s on 32 vCPUs (AMD EPYC).", "PBEsol+U single point (40 atoms, 6 k-points, spin-polarised): 61 s on 4 vCPUs (AMD EPYC 7R43).", "HSE06 single point (40 atoms, 16 k-points, spin-polarised): 6.5 min on 16 vCPUs (Intel Xeon 6975P-C).", "r²SCAN+U single point with independent-particle optics (40 atoms, 90 k-points, 45-point k-mesh for the optics, 356 bands, k·p interpolation between the k-points, spin-polarised): 3.3 min on 16 vCPUs (AMD EPYC).", "r²SCAN+U single point with independent-particle optics (40 atoms, 90 k-points, 1 k-point for the optics, 135 empty bands, spin-polarised): 74 s on 16 vCPUs (AMD EPYC).", "Together these used 3.6 vCPU-hours."]}}